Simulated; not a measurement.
{"formula": "Ni2AuSe3", "space_group": "P-3m1", "property": "orbital make-up of the electronic states", "method": {"name": "r²SCAN, with Löwdin's projections of the states", "program": "our DFT code", "known_error": "In our tests on 61 crystals, our DFT code and VASP agreed within 0.05 eV on a centre and 1 point on a share nine times in ten, but another choice of orbitals often changes a share by 10 to 60% of itself, and typically moves a centre by 0.1 eV, or by 0.3 for an early metal's d and 0.7 for a metal's p."}, "notes": ["Our DFT code projects the states on free atoms' orbitals, made orthogonal by Löwdin's method, and our own script averages over energy, so counts and shares are approximate.", "A shell's centre is the mean energy of the middle 80% of its filled states, over all its element's atoms, and its marks are the means around their 10% and 90% points. Its count includes its share of the bonds, so a formally empty shell has one too.", "Energies are from the Fermi level, and states are counted down to −12 eV, or −17 for Se 4p. A shell may have gaps between its marks, so its centre is a mean and needn't be a level. Weight in a distant band can pull a mark far out, and the centre too.", "Densities of states are of both spins, and are converged to about 5%, except beside narrow peaks and in dips. Those at the Fermi level are averaged over about 0.1 eV, so beside a steep edge they take in its tail.", "The rest of the states lies in shells that aren't named, such as most elements' outer s, or in no orbital, as between the atoms. Most metals' empty p shells aren't projected on, so their neighbours' counts and shares take in part of that weight.", "These states are calculated without spin–orbit coupling, which would split Au 5d and Se 4p."], "structure": {"cell": {"a": 7.025, "c": 5.034}, "sites": [["Ni", "1a", 0, 0, 0], ["Ni", "3e", 0.5, 0, 0], ["Au", "2d", "1/3", "2/3", 0.3402], ["Se", "6i", 0.1745, 0.8255, 0.7657]], "relaxed_in": "r²SCAN", "starting_structure": "a calculated one from the Alexandria database"}, "values": {"filled_shells": {"Ni 3d": {"electrons_per_atom": 8.7, "centre_eV": -2.03, "lower_mark_eV": -4.0, "upper_mark_eV": -0.9}, "Au 5d": {"electrons_per_atom": 9.7, "centre_eV": -3.44, "lower_mark_eV": -4.8, "upper_mark_eV": -1.9}, "Se 4p": {"electrons_per_atom": 4.4, "centre_eV": -3.51, "lower_mark_eV": -5.9, "upper_mark_eV": -0.8}}, "states_at_the_fermi_level_per_eV_per_atom": 0.24, "mean_states_per_eV_per_atom_in_ranges_from_the_fermi_level": {"−1.5 to 0 eV": 1.02, "−0.3 to 0 eV": 0.48, "0 to 0.3 eV": 0.19, "0 to 1.5 eV": 0.35}, "shares_at_the_fermi_level_percent": {"Ni 3d": 41, "Se 4p": 36, "Au 5d": 12, "the rest": 11}, "states_at_the_fermi_level_per_eV_per_atom_of_its_element": {"Ni 3d": 0.3, "Au 5d": 0.17, "Se 4p": 0.17}}, "ground_state": {"method": "r²SCAN", "program": "our DFT code", "energy_above_hull_meV_per_atom": 59, "magnetic_order": "none"}, "notes_on_the_results": {"notes": ["Within 1.5 eV of the Fermi level the density of states, per eV and atom and averaged over about 0.1 eV, is highest (1.92) at the lower end of that range. Within 1.5 eV of the Fermi level it is lowest (0.19) at +0.15 eV."]}, "run_times": {"this_property": ["Our DFT code, r²SCAN single point with density of states (12 atoms, 252 k-points, 1,573-point k-mesh for the density of states): 23 s on 16 vCPUs (AMD EPYC)."]}}